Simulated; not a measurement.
{"formula": "RuBi4I2", "space_group": "I4/m", "property": "Seebeck coefficient against doping and temperature", "of": {"carriers": "holes"}, "method": {"name": "Boltzmann equation at a constant relaxation time, on r²SCAN's bands with spin–orbit coupling and without rVV10", "program": "The DFT code and BoltzTraP2 26.3.1", "known_error": "In our tests on 18 doped crystals with gaps under 1 eV in r²SCAN, it missed 76 measured coefficients by 24 μV/K in the median, and nine in ten by under 100. Our checks add no k-points between the lines that a note describes, so a value can occasionally be off by several times what they show, above all where many bands cross near an edge, as in a supercell."}, "notes": ["The undoped values hang on the gap, and the coefficient above all on the assumption that electrons and holes have the same relaxation time. At 300 K they hold only for a perfect crystal, since a real one's defects can outnumber so few carriers.", "Each mass is that of one parabolic band with as many holes and the same conductivity or Seebeck coefficient. Those are of the holes alone, and count the undoped crystal's own among them.", "The values without an axis are for grains of all orientations side by side.", "While one sign of carrier conducts, the coefficient depends on how the relaxation time changes with energy, and not on its length. The second set of values has scattering in proportion to the density of states, which in doped crystals missed measurements by more, nearly always falling short, and sometimes had the wrong sign.", "The highest power factor is sought among the dopings of 10¹⁷ to 10²¹ per cm³ that give the coefficient the carriers' own sign, and leave the Fermi level within 0.5 eV of the gap.", "Doping only moves the Fermi level in the static crystal's bands, which is crude at 10²¹ per cm³. Phonon drag and polarons are left out, and whether the crystal can be so doped or so heated isn't calculated."], "caution": "Some of these results are doubtful; see the notes after them.", "structure": {"cell": {"a": 11.89, "c": 6.785}, "sites": [["Ru", "4e", 0, 0, 0.2098], ["Bi", "8h", 0.0923, 0.177, 0], ["Bi", "8h", 0.3334, 0.4349, 0], ["I", "8h", 0.1066, 0.6446, 0]], "relaxed_in": "r²SCAN+rVV10", "starting_structure": "a calculated one from the Materials Project"}, "values": {"net_doping_per_cm3": [1e+18, 1e+19, 1e+20, 1e+21], "seebeck_coefficient_microvolt_per_K": {"300 K": [698, 500, 301, 101], "600 K": [-172, 488, 345, 144], "900 K": [-297, -201, 304, 179]}, "seebeck_coefficient_with_scattering_by_density_of_states_microvolt_per_K": {"300 K": [684, 486, 291, 112], "600 K": [-511, 194, 350, 159], "900 K": [-366, -367, 83, 189]}, "seebeck_coefficient_by_axis_microvolt_per_K": {"a": {"300 K": [705, 506, 307, 99], "600 K": [-236, 476, 343, 141], "900 K": [-331, -251, 281, 171]}, "c": {"300 K": [690, 492, 294, 103], "600 K": [-74, 503, 347, 148], "900 K": [-236, -117, 330, 187]}}, "conductivity_over_relaxation_time_1e18_per_ohm_m_s": {"300 K": [0.0094, 0.093, 0.91, 7.3], "600 K": [0.027, 0.066, 0.62, 5.3], "900 K": [0.38, 0.31, 0.54, 4.4]}, "conductivity_over_relaxation_time_by_axis_1e18_per_ohm_m_s": {"a": {"300 K": [0.0074, 0.074, 0.73, 6.0], "600 K": [0.025, 0.054, 0.5, 4.3], "900 K": [0.37, 0.29, 0.43, 3.5]}, "c": {"300 K": [0.013, 0.13, 1.3, 9.8], "600 K": [0.032, 0.092, 0.87, 7.4], "900 K": [0.41, 0.35, 0.75, 6.3]}}, "undoped_seebeck_coefficient_microvolt_per_K": {"300 K": -586, "600 K": -396, "900 K": -305}, "undoped_seebeck_coefficient_with_scattering_by_density_of_states_microvolt_per_K": {"300 K": -985, "600 K": -515, "900 K": -365}, "undoped_seebeck_coefficient_by_axis_microvolt_per_K": {"a": {"300 K": -647, "600 K": -436, "900 K": -337}, "c": {"300 K": -499, "600 K": -327, "900 K": -247}}, "undoped_conductivity_over_relaxation_time_1e18_per_ohm_m_s": {"300 K": 3.9e-05, "600 K": 0.035, "900 K": 0.39}, "undoped_conductivity_over_relaxation_time_by_axis_1e18_per_ohm_m_s": {"a": {"300 K": 3.4e-05, "600 K": 0.033, "900 K": 0.38}, "c": {"300 K": 4.8e-05, "600 K": 0.039, "900 K": 0.42}}, "undoped_carriers_of_each_sign_per_cm3": {"300 K": 900000000000000.0, "600 K": 9.3e+17, "900 K": 1.2e+19}, "fermi_level_below_the_valence_band_top_eV": {"300 K": [-0.16, -0.1, -0.04, 0.03], "600 K": [-0.34, -0.25, -0.13, 0.01], "900 K": [-0.39, -0.36, -0.22, -0.03]}, "conductivity_mass_in_electron_masses": {"300 K": [3.0, 3.0, 3.1, 3.9], "600 K": [4.5, 4.5, 4.5, 5.3], "900 K": [5.6, 5.6, 5.7, 6.4]}, "seebeck_mass_in_electron_masses": {"300 K": [4.9, 4.9, 4.8, 3.6], "600 K": [3.4, 3.4, 3.4, 2.9], "900 K": [2.9, 2.9, 2.9, 2.7]}, "highest_power_factor_over_relaxation_time_1e10_W_per_m_K2_s": {"300 K": 11, "600 K": 12, "900 K": 14}, "doping_at_that_power_factor_per_cm3": {"300 K": 4e+20, "600 K": 6e+20, "900 K": 9e+20}, "seebeck_coefficient_at_that_power_factor_microvolt_per_K": {"300 K": 192, "600 K": 195, "900 K": 188}, "gap_of_these_bands_eV": 0.6}, "ground_state": {"method": "r²SCAN+rVV10", "program": "dft", "energy_above_hull_meV_per_atom": 0, "magnetic_order": "none"}, "notes_on_the_results": {"notes": ["The undoped crystal's own electrons and holes change the coefficient by 10 μV/K or more up to 10¹⁹ per cm³ at 600 K and up to 10²⁰ at 900 K, and the second set's often at heavier doping and lower temperature too. Those values, of which some even have their sign reversed, hang on the gap, and on giving electrons and holes the same relaxation time. r²SCAN usually makes a gap too narrow. HSE06 gives these bands a gap of 0.83 eV.", "The bands have a gap of 0.60 eV, against a gap of 0.65 eV without spin–orbit coupling.", "Within 0.3 eV of their top, the valence bands have maxima at a point near k = (0.15, 0.02, 0.43) (2 valleys), at a point near k = (0.27, 0.07, 0.13) (one valley, 0.01 eV lower), at a point near k = (0, 0, 0.27) (2 valleys, 0.12 eV lower), at a point near k = (0, 0, 0.6) (2 valleys, 0.21 eV lower) and further off at other points. Here k is in the reciprocal axes of the conventional cell. Valleys with a barrier of under 15 meV between them count as one. Where two bands cross, the interpolation can make the crossing look like a valley.", "The sums count the calculated bands' states within 1.2 eV of the band edges, with BoltzTraP2's limit on the Fermi function's argument (fd._FD_XMAX) set to 60. For the second set, our script finds the mean squared velocity at each energy in bins of 0.005 meV, on up to eight randomly shifted k-meshes.", "BoltzTraP2 interpolated the bands from 409 k-points that symmetry leaves distinct, and misses further points near the edges by about 1 meV. The crystal's lattice planes lie up to 8.4 Å apart, so each k-point near a band edge was put on a line of 16 across the zone, at right angles to those planes. As a check, the sums were repeated with lines of half as many, with other random shifts. That changes the given tables of Seebeck coefficients and conductivities by 3% or less, with a coefficient's size taken as at least 86 μV/K and at most 500.", "The remaining notes are on the crystal's structure and ground state.", "Spin–orbit coupling narrows the gap in r²SCAN+rVV10 little, if at all. In our tests on such compounds of Pb, Bi or Po, that gap was typically 20 to 30% narrower than HSE06's, which may itself be too wide."]}, "run_times": {"this_property": ["r²SCAN single point, 2 runs (14 atoms): 12 s (24 k-points) and 21 s (96 k-points) on 4 vCPUs (AMD EPYC).", "r²SCAN single point with band energies (14 atoms, 45 k-points, bands at 42 k-points): 12 s on 16 vCPUs (AMD EPYC).", "r²SCAN single point with band energies (14 atoms, 45 k-points, bands at 19 k-points): 20 s on 4 vCPUs (AMD EPYC).", "r²SCAN+SOC single point with band energies, 3 runs (14 atoms, 45 k-points): from 54 s (bands at 18 k-points) to 2.5 min (bands at 79 k-points) on 16 vCPUs (Intel Xeon), summing to 5.4 min.", "r²SCAN+SOC single point with band energies, 2 runs (14 atoms, 45 k-points, bands at 118 k-points): 2.9 to 3.8 min each on 16 vCPUs (Intel Xeon).", "BoltzTraP2, band interpolation and Boltzmann transport, 2 runs (14 atoms, 12 bands): 11 s (409 irreducible k-points) and 12 s (246 irreducible k-points) on 4 vCPUs (AMD EPYC).", "BoltzTraP2, band interpolation and search for valleys (14 atoms, 12 bands, 179 irreducible k-points): 3 s on 4 vCPUs (AMD EPYC).", "Together these used 3.4 vCPU-hours."]}}